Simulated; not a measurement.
{"formula": "ScFe4Al8", "space_group": "I4/mmm", "property": "surface energy and work function", "of": {"face": "(1 0 1)", "terminations": ["ScFe2Al2, with Al at 1.21 Å beneath it as cut", "Al, with Al at 0.24 Å and Fe2Al2 at 0.94 Å beneath it as cut"]}, "method": {"name": "r²SCAN on a slab", "program": "dft", "known_error": "In our r²SCAN tests on four faces of Fe and Ni, work functions were 0.25 to 1.0 eV too low, and Fe's mean surface energy matched measurement; other magnets' are untested."}, "notes": ["The slab was started in the crystal's magnetic order, and no other was tried at the face.", "The surface stress is rough: in our test on one face of a metal, it went from 0.8 to 1.9 N/m with the mesh and the thickness.", "The moments are sizes, for each element's outermost atoms, however deep those lie. Each is within a sphere whose radius is about 0.4 of its atom's shortest bond, so a change in that bond at the face changes the value by that alone.", "The cut breaks 23.4 Al–Al (2.69 to 3.18 Å), 18.7 Fe–Al (2.50 to 2.60 Å), 11.7 Sc–Al (2.91 to 3.12 Å), 4.7 Fe–Fe (2.49 Å) and 4.7 Sc–Fe (3.29 Å) bonds per nm², for the two new faces together.", "The slab's two sides differ, so its energy and stress are their means, and any pair of numbers is in the order of the terminations.", "The slab is bare and stoichiometric. A learned potential (PET-OMat) chose its cut and starting positions, from which r²SCAN relaxed it, with its middle held. A reconstruction may have been missed, and no other thickness was tried.", "The remaining notes are on the crystal's structure and ground state.", "r²SCAN can give a metal moments that are too large, or that the real one lacks, and can choose the wrong order."], "values": {"mean_surface_energy_J_per_m2": 1.91, "work_function_eV": [4.18, 4.2], "mean_tensile_surface_stress_averaged_over_directions_N_per_m": 0.6, "outer_atoms_move_out_from_slab_middle_A": [{"Fe": -0.01, "Al": -0.02, "Sc": -0.17}, {"Al": -0.12}], "moment_within_spheres_of_topmost_atoms_μB": [{"Fe": 2.7}, {"Fe": 2.22}], "their_moment_within_spheres_in_the_crystal_μB": [{"Fe": 1.92}, {"Fe": 1.92}]}, "structure": {"cell": {"a": 8.609, "c": 4.97}, "sites": [["Sc", "2a", 0, 0, 0], ["Fe", "8f", 0.25, 0.25, 0.25], ["Al", "8i", 0.3375, 0, 0], ["Al", "8j", 0.2815, 0.5, 0]], "relaxed_in": "r²SCAN", "starting_structure": "a calculated one from the Materials Project", "slab": {"atoms": 39, "thickness_A": 12.9, "surface_cell": {"a": 6.58, "b": 6.58, "gamma": 81.8}}}, "ground_state": {"method": "r²SCAN", "program": "dft", "energy_above_hull_meV_per_atom": 0, "magnetic_order": "ferromagnetic"}, "notes_on_the_results": {"notes": ["Another cut of this face gives 1.89 J/m², as the mean of its two sides."]}, "run_times": {"this_property": ["The learned potential PET-OMat, first guess at the structure, which DFT may not use (13 atoms): 11 s on 4 vCPUs (AMD EPYC).", "The learned potential PET-OMat, screening and relaxations of candidate slabs, 3 runs (at most 96 atoms): from 51 s (1 face) to 2.2 min (12 faces) on 16 vCPUs, summing to 5.0 min.", "r²SCAN relaxation in a fixed cell, 5 runs (spin-polarised, cell with vacuum): from 92 s (39 atoms, 40 k-points, 5 steps) to 2.9 min (39 atoms, 36 k-points, 5 steps) on 16 vCPUs (AMD EPYC), summing to 9.9 min.", "r²SCAN single point, 9 runs (spin-polarised): from 20 s (13 atoms, 11×11×11 k-mesh) to 5.3 min (39 atoms, 81 k-points, cell with vacuum) on 16 vCPUs, summing to 17 min.", "Together these used 8.4 vCPU-hours.", "These runs were for 5 cuts of its faces together."]}}